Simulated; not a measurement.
{"formula": "OsTe2", "space_group": "Pnnm", "property": "self-trapping of a carrier as a small polaron", "of": {"carrier": "electron"}, "method": {"name": "r²SCAN supercell at one k-point, searched from several distortions in PBEsol, with the carrier's self-interaction avoided by taking its energy from an orbital of the distorted, neutral cell and its forces from a run with a twentieth of it", "program": "VASP 6.6.1, with our DFT code for the permittivities", "known_error": "In 34 cases in oxides and halides, of which only three were free holes, it agreed with measurement on whether a carrier traps itself."}, "notes": ["A starting distortion around a single atom was calculated for Os, and for no other element.", "The values leave out spin–orbit coupling."], "caution": "The crystal's structure or ground state is in some doubt; see the notes after the results.", "values": {"trapping_energy_eV": 0.0}, "structure": {"cell": {"a": 5.32, "b": 6.436, "c": 4.072}, "sites": [["Os", "2a", 0, 0, 0], ["Te", "4g", 0.2224, 0.367, 0]], "relaxed_in": "r²SCAN", "starting_structure": "a calculated one from the Materials Cloud three-dimensional crystals database, as copied in the data set Massive Atomic Diversity"}, "ground_state": {"method": "r²SCAN", "program": "our DFT code", "energy_above_hull_meV_per_atom": 0, "magnetic_order": "none"}, "notes_on_the_results": {"notes": ["The supercell has 48 atoms, and its images lie 10.6 Å apart. In that cell, at one mean-value k-point, away from Γ, VASP relaxed two starting distortions with PBEsol, in which none bound the electron, and then the likeliest of them with r²SCAN. In r²SCAN, at that k-point, the undistorted cell's lowest empty orbital is 66% on Te and 34% on Os, counting only what lies within spheres about the atoms, which would miss much of it if it is s-like.", "No self-trapped electron was found. From the likeliest starting structure it spread too far to count as localised in both functionals, even when the forces that it exerts on the atoms were artificially increased. So the trapping energy is given as 0. A large polaron, wider than the cell, isn't ruled out.", "The remaining notes are on the crystal's structure and ground state.", "Without spin–orbit coupling, a narrow gap in r²SCAN of a compound of Sb, Te, Hg or Tl can be too wide as well as too narrow."]}, "run_times": {"this_property": ["Our DFT code, r²SCAN single point (6 atoms, 72 k-points): 5 s on 4 vCPUs (AMD EPYC).", "Our DFT code, r²SCAN DFPT Γ-point phonons, permittivity and Born charges with their ground state (6 atoms, 160 k-points, further k-points of its own for the field's response): 35 s on 16 vCPUs (AMD EPYC)."]}}